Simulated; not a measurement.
{"formula": "K2Cd(CN)4", "space_group": "Fd-3m", "property": "relaxed structure and ground state", "method": {"name": "RPBE", "program": "dft", "in_general": "The crystal is relaxed with density functional theory in a plane-wave PAW code, using RPBE, a GGA functional, with spin. DFT starts from a learned potential's guess (PET-MAD or PET-OMat) where that lies near the starting structure, and from the starting structure too where the guess goes far. A few collinear magnetic orders are tried wherever a moment survives, and the relaxation keeps the starting symmetry unless such an order lowers it. All this is at 0 K, for perfectly ordered crystals, without zero-point energy, spin–orbit coupling, a Hubbard U or long-range dispersion forces."}, "structure": {"origin_choice": 2, "cell": {"a": 13.376}, "sites": [["K", "16c", 0, 0, 0], ["Cd", "8b", 0.375, 0.375, 0.375], ["C", "32e", 0.2777, 0.2777, 0.2777], ["N", "32e", 0.227, 0.227, 0.227]], "relaxed_in": "RPBE", "starting_structure": "a calculated one from the Materials Project", "before_relaxation": {"space_group": "Fd-3m", "origin_choice": 2, "cell": {"a": 13.063}, "sites": [["K", "16c", 0, 0, 0], ["Cd", "8b", 0.375, 0.375, 0.375], ["C", "32e", 0.2767, 0.2767, 0.2767], ["N", "32e", 0.2249, 0.2249, 0.2249]]}}, "values": {"volume_Å3_per_atom": 27.2, "density_g_per_cm3": 1.64, "formation_energy_eV_per_atom": -0.092, "band_gap_eV": 6.09, "least_direct_gap_eV": 6.16, "magnetic_order": "none"}, "notes_on_the_results": {"notes": ["Relaxed K₂Cd(CN)₄: space group Fd-3m, 22 atoms in the primitive cell, 27.20 Å³ per atom, 1.64 g/cm³", "Neighbours: K has 6 N at 3.07 Å [KN₆ octahedron, angles 78 to 102°]. Cd has 4 C at 2.25 Å [CdC₄ tetrahedron]. C has 1 N at 1.17 Å and 1 Cd at 2.25 Å (N–C–Cd 180°). N has 1 C at 1.17 Å and 3 K at 3.07 Å.", "Formation energy: −0.092 eV per atom, from bcc K (space group Im-3m), hcp Cd (space group P6_3/mmc), graphite (space group P6_3/mmc) and N₂ molecules.", "Magnetism: no moments survive from a start with parallel spins.", "Band gap (RPBE): 6.09 eV, indirect, from X to Γ. The least direct gap is 6.16 eV, at Γ."]}, "run_times": {"this_calculation": ["The learned potential PET-MAD, first guess at the structure, which DFT may not use (22 atoms): 13 s on 4 vCPUs (AMD EPYC).", "RPBE single point, 2 runs (22 atoms): 14 s (4×4×4 k-mesh) and 35 s (16 k-points, spin-polarised) on 4 vCPUs (Intel Xeon).", "RPBE relaxation (22 atoms, 16 k-points, 6 steps): 18 s on 4 vCPUs (Intel Xeon).", "RPBE single point with band energies, 2 runs (22 atoms, 16 k-points): 43 s (bands at 18 k-points) and 64 s (bands at 22 k-points) on 4 vCPUs (Intel Xeon).", "Together these used 12 vCPU-minutes."]}}